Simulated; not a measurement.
{"formula": "CaP4O11", "space_group": "Cmce", "property": "point defect", "of": {"defect": "Li on Ca's site"}, "method": {"name": "DD-RSH-CAM supercell at one k-point, with the atoms held where r²SCAN left them after a search in PBEsol, and corrected for its size", "program": "VASP 6.6.1, with our DFT code for the band gap and the permittivities, and pydefect 0.10.1 for the correction", "known_error": "Four deep acceptors' levels were 0.4 to 1.2 eV deeper than measured."}, "notes": ["Charges from +1 to −1 were calculated, in a supercell of 128 atoms whose images lie 12.2 Å apart. There, at one mean-value k-point, away from Γ, VASP relaxed nine defect structures with PBEsol, and then, with r²SCAN, the best at each charge that the defect held. A relaxation stops, often at its first step in the second functional, once it is predicted to gain under 4 meV more in the first or 8 meV in the second, and that gain is counted. One that runs out of steps may have up to 50 meV left. The size correction (after Kumagai and Oba) uses a static permittivity of 3.9 to 5.7 by axis.", "Only the nearest neighbours are listed, so longer bonds may be left out.", "In our tests on nine oxides of Zn, Cd or main-group metals, DD-RSH-CAM's gap was always wider than the measured one, by 0.7 eV on average. So this gap may be too wide, and levels may lie nearer one edge or both than is given.", "The remaining notes are on the crystal's structure and ground state.", "The gap in r²SCAN is typically 20 to 30% too narrow, by our tests."], "caution": "Some of these results are doubtful; see the notes after them.", "values": {"host_band_gap_eV": 10.83, "stable_charges": [0, -1], "further_charges_may_be_stable": true, "transition_levels": [{"charges": "0/-1", "above_valence_band_eV": 3.71, "below_conduction_band_eV": 7.12}]}, "structure": {"cell": {"a": 12.715, "b": 12.182, "c": 12.708}, "sites": [["Ca", "8f", 0, 0.2335, 0.0281], ["P", "8d", 0.1792, 0, 0], ["P", "8f", 0, 0.094, 0.2876], ["P", "16g", 0.1736, 0.0619, 0.6622], ["O", "8e", 0.25, 0.3905, 0.25], ["O", "8f", 0, 0.1339, 0.3969], ["O", "8f", 0, 0.1667, 0.1958], ["O", "16g", 0.0979, 0.0096, 0.2697], ["O", "16g", 0.1251, 0.1047, 0.9788], ["O", "16g", 0.1266, 0.1502, 0.601], ["O", "16g", 0.2386, 0.0238, 0.403]], "relaxed_in": "r²SCAN", "starting_structure": "a calculated one from the Materials Project"}, "ground_state": {"method": "r²SCAN", "program": "our DFT code", "energy_above_hull_meV_per_atom": 0, "magnetic_order": "none"}, "notes_on_the_results": {"notes": ["VASP then ran DD-RSH-CAM on three of the defect's structures and on the perfect cell, with the atoms held. Those are the states that were stable in r²SCAN or might become so, and the hybrid hasn't tested any other charge. The valence-band top is the perfect cell's highest level, moved by r²SCAN's step from its k-point to the true top, and the gap of 10.8 eV is DD-RSH-CAM's by our DFT code. DD-RSH-CAM's share of exact exchange falls from 100% at short range to 45% at long range, which is the inverse of the crystal's electronic permittivity, and is half way between at 0.4 Å.", "As the Fermi level rises through the gap, the defect's charge goes from 0 to −1. (0/−1) lies 3.71 eV above the valence-band top and 7.12 eV below the conduction-band bottom. No positive state was found to be stable in the gap (but no starting structure put a second hole into the first one's distortion).", "Counting from the valence-band top, the study from r²SCAN's energies, in HSE06's gap of 7.4 eV, has (0/−1) at 2.57 eV. That puts (0/−1) 4.84 eV below HSE06's conduction-band bottom. That study's energy at a charge of 0 isn't plain r²SCAN's, whose self-interaction tends to spread a carrier. The trapped hole's energy is taken from its orbital, as calculated in the same structure without that carrier.", "At a charge of −1, it has 6 O at 2.05 to 2.33 Å, where Ca had 6 O at 2.28 to 2.34 Å. At a charge of 0, with one unpaired electron and 83% of the atoms' spin on one O, it has 5 O at 1.95 to 2.25 Å, where Ca had 6 O at 2.28 to 2.34 Å (of which 1 O is now 2.75 Å away), and lies 0.4 Å off the site.", "At a charge of 0, DD-RSH-CAM leaves a force of 2.5 eV/Å, net of any in the perfect cell, on an atom, so that state might gain up to some tenths of an eV by relaxing. With self-interaction taken out, the study in r²SCAN traps a hole 2.57 eV from the valence-band top, at a charge of 0. Methods can differ by half an eV or more on such a carrier, even on one structure."]}, "run_times": {"this_property": ["Our DFT code, r²SCAN DFPT permittivity and Born charges with their ground state (64 atoms, 16 k-points, further k-points of its own for the field's response): 35 s on 16 vCPUs (AMD EPYC).", "Our DFT code, RPA@r²SCAN dielectric matrix at one q-point with its ground state (64 atoms, 1 k-point, 4,106 empty bands, 100 eV screening cutoff): 3.6 min on 16 vCPUs (AMD EPYC).", "Our DFT code, DD-RSH-CAM single point (64 atoms, 8 k-points): 4.3 min on 32 vCPUs (Intel Xeon).", "Our DFT code, DD-RSH-CAM's screened stand-in single point with band energies (64 atoms, 8 k-points, bands at 1 k-point): 5.5 min on 32 vCPUs (Intel Xeon).", "Our DFT code, r²SCAN single point (64 atoms, 16 k-points): 17 s on 16 vCPUs (Intel Xeon).", "Our DFT code, HSE06 single point with band energies (64 atoms, 8 k-points, bands at 1 k-point): 4.5 min on 32 vCPUs (Intel Xeon).", "Our DFT code, r²SCAN single point with band energies (64 atoms, 32 k-points, bands at 4 k-points): 11 s on 16 vCPUs (AMD EPYC).", "Our DFT code, r²SCAN DFPT Γ-point phonons, permittivity and Born charges with their ground state (64 atoms, 16 k-points, further k-points of its own for the field's response): 9.6 min on 16 vCPUs (Intel Xeon).", "pydefect, finite-size charge corrections, 19 runs: 2 to 5 s each on 4 vCPUs, summing to 54 s.", "Its runs, timed or not, include those on the perfect crystal, and the semilocal search for the defect's structures."]}}